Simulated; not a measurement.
{"series": "Ions by the loss of H from SiHFX2, in the gas", "what_changes": "the ligand X", "about": "These values are gathered from the members' own records, and the series may have further members that aren't given here. A pair of members is compared in the methods that have both. The methods disagree on it if two put it in opposite orders, each by more than any stated margin, and it's otherwise too close to tell if one is within that margin. Signs are counted likewise. A percentage is null where the mean size is within the margin. Agreement between methods doesn't show that they're right.", "quantities": [{"quantity": "the threshold at 0 K of dissociative attachment, with the electron on what is lost, in eV", "methods_and_checks": ["A threshold is the least energy that an electron has to bring for the parts at rest, with no barrier or resonance calculated, and a negative one means that the step gives out energy. Single points in PySCF, in a triple-zeta basis with diffuse functions (quadruple zeta for CCSD(T)), on ωB97X-D3(BJ) structures, with a shared spin–orbit shift and, unless the value is vertical, zero-point energy. A member may never have been made. Each ion has the lowest form that any start reached. Other isomers weren't searched for, and may lie lower. Thresholds of attachment aren't checked against measurements."], "members": [{"member": "e⁻ + SiHFCl2 → SiFCl2 + H⁻ (X = Cl)", "ωB97M-V": 3.27, "PBE0-D3(BJ)": 3.21, "r²SCAN-D4": 3.11, "B2GP-PLYP-D3(BJ)": 3.42, "CCSD(T)": 3.33}, {"member": "e⁻ + SiHFBr2 → SiFBr2 + H⁻ (X = Br)", "ωB97M-V": 3.14, "PBE0-D3(BJ)": 3.09, "r²SCAN-D4": 2.99, "B2GP-PLYP-D3(BJ)": 3.28, "CCSD(T)": 3.2}, {"member": "e⁻ + SiHFI2 → SiFI2 + H⁻ (X = I)", "ωB97M-V": 2.98, "PBE0-D3(BJ)": 2.93, "r²SCAN-D4": 2.83, "B2GP-PLYP-D3(BJ)": 3.11, "CCSD(T)": 3.03}], "agreement": {"margin": 0.05, "all methods": {"on_each_member's_sign": {"agree": 3, "disagree": 0}, "on_each_pair's_order": {"agree": 3, "disagree": 0}}, "PBE0-D3(BJ) against ωB97M-V": {"on_each_member's_sign": {"agree": 3, "disagree": 0}, "on_each_pair's_order": {"agree": 3, "disagree": 0}, "mean_difference": -0.0533, "mean_absolute_difference_as_percent_of_the_mean_size": 1.7, "mean_absolute_difference_in_changes_between_members_as_percent_of_their_mean_size": 3.4}, "r²SCAN-D4 against ωB97M-V": {"on_each_member's_sign": {"agree": 3, "disagree": 0}, "on_each_pair's_order": {"agree": 3, "disagree": 0}, "mean_difference": -0.153, "mean_absolute_difference_as_percent_of_the_mean_size": 4.9, "mean_absolute_difference_in_changes_between_members_as_percent_of_their_mean_size": 3.4}, "B2GP-PLYP-D3(BJ) against ωB97M-V": {"on_each_member's_sign": {"agree": 3, "disagree": 0}, "on_each_pair's_order": {"agree": 3, "disagree": 0}, "mean_difference": 0.14, "mean_absolute_difference_as_percent_of_the_mean_size": 4.5, "mean_absolute_difference_in_changes_between_members_as_percent_of_their_mean_size": 6.9}, "CCSD(T) against ωB97M-V": {"on_each_member's_sign": {"agree": 3, "disagree": 0}, "on_each_pair's_order": {"agree": 3, "disagree": 0}, "mean_difference": 0.0567, "mean_absolute_difference_as_percent_of_the_mean_size": 1.8, "mean_absolute_difference_in_changes_between_members_as_percent_of_their_mean_size": 3.4}}}, {"quantity": "the threshold at 0 K of dissociative ionisation, in eV", "methods_and_checks": ["A threshold is the least energy that an electron has to bring for the parts at rest, with no barrier or resonance calculated, and a negative one means that the step gives out energy. Single points in PySCF, in a triple-zeta basis with diffuse functions (quadruple zeta for CCSD(T)), on ωB97X-D3(BJ) structures, with a shared spin–orbit shift and, unless the value is vertical, zero-point energy. A member may never have been made. Each ion has the lowest form that any start reached. Other isomers weren't searched for, and may lie lower. The check that follows covers only the members that are marked as within it. On 16 measured thresholds of dissociative ionisation (of halomethanes, three hydrides and three carbonyls), ωB97M-V is off by a mean of 0.25 eV (2.1%), which passes the limit of 3% that was set beforehand, as do its trends."], "members": [{"member": "e⁻ + SiHFCl2 → SiFCl2⁺ + H + 2 e⁻ (X = Cl)", "ωB97M-V": 12.08, "PBE0-D3(BJ)": 12.05, "r²SCAN-D4": 12.07, "B2GP-PLYP-D3(BJ)": 12.06, "CCSD(T)": 12.17}, {"member": "e⁻ + SiHFBr2 → SiFBr2⁺ + H + 2 e⁻ (X = Br)", "ωB97M-V": 11.74, "PBE0-D3(BJ)": 11.68, "r²SCAN-D4": 11.71, "B2GP-PLYP-D3(BJ)": 11.68, "CCSD(T)": 11.81}, {"member": "e⁻ + SiHFI2 → SiFI2⁺ + H + 2 e⁻ (X = I)", "ωB97M-V": 11.26, "PBE0-D3(BJ)": 11.16, "r²SCAN-D4": 11.18, "B2GP-PLYP-D3(BJ)": 11.13, "CCSD(T)": 11.26}], "agreement": {"margin": 0.05, "all methods": {"on_each_member's_sign": {"agree": 3, "disagree": 0}, "on_each_pair's_order": {"agree": 3, "disagree": 0}}, "PBE0-D3(BJ) against ωB97M-V": {"on_each_member's_sign": {"agree": 3, "disagree": 0}, "on_each_pair's_order": {"agree": 3, "disagree": 0}, "mean_difference": -0.0633, "mean_absolute_difference_as_percent_of_the_mean_size": 0.5, "mean_absolute_difference_in_changes_between_members_as_percent_of_their_mean_size": 8.5}, "r²SCAN-D4 against ωB97M-V": {"on_each_member's_sign": {"agree": 3, "disagree": 0}, "on_each_pair's_order": {"agree": 3, "disagree": 0}, "mean_difference": -0.04, "mean_absolute_difference_as_percent_of_the_mean_size": 0.3, "mean_absolute_difference_in_changes_between_members_as_percent_of_their_mean_size": 8.5}, "B2GP-PLYP-D3(BJ) against ωB97M-V": {"on_each_member's_sign": {"agree": 3, "disagree": 0}, "on_each_pair's_order": {"agree": 3, "disagree": 0}, "mean_difference": -0.07, "mean_absolute_difference_as_percent_of_the_mean_size": 0.6, "mean_absolute_difference_in_changes_between_members_as_percent_of_their_mean_size": 13.4}, "CCSD(T) against ωB97M-V": {"on_each_member's_sign": {"agree": 3, "disagree": 0}, "on_each_pair's_order": {"agree": 3, "disagree": 0}, "mean_difference": 0.0533, "mean_absolute_difference_as_percent_of_the_mean_size": 0.5, "mean_absolute_difference_in_changes_between_members_as_percent_of_their_mean_size": 11.0}}}, {"quantity": "the threshold at 0 K of dissociative attachment, with the electron on what remains, in eV", "methods_and_checks": ["A threshold is the least energy that an electron has to bring for the parts at rest, with no barrier or resonance calculated, and a negative one means that the step gives out energy. Single points in PySCF, in a triple-zeta basis with diffuse functions (quadruple zeta for CCSD(T)), on ωB97X-D3(BJ) structures, with a shared spin–orbit shift and, unless the value is vertical, zero-point energy. A member may never have been made. Each ion has the lowest form that any start reached. Other isomers weren't searched for, and may lie lower. Thresholds of attachment aren't checked against measurements."], "members": [{"member": "e⁻ + SiHFCl2 → SiFCl2⁻ + H (X = Cl)", "ωB97M-V": 1.12, "PBE0-D3(BJ)": 1.12, "r²SCAN-D4": 1.23, "B2GP-PLYP-D3(BJ)": 1.2, "CCSD(T)": 1.26}, {"member": "e⁻ + SiHFBr2 → SiFBr2⁻ + H (X = Br)", "ωB97M-V": 0.83, "PBE0-D3(BJ)": 0.82, "r²SCAN-D4": 0.92, "B2GP-PLYP-D3(BJ)": 0.89, "CCSD(T)": 0.95}, {"member": "e⁻ + SiHFI2 → SiFI2⁻ + H (X = I)", "ωB97M-V": 0.51, "PBE0-D3(BJ)": 0.52, "r²SCAN-D4": 0.6, "B2GP-PLYP-D3(BJ)": 0.59, "CCSD(T)": 0.64}], "agreement": {"margin": 0.05, "all methods": {"on_each_member's_sign": {"agree": 3, "disagree": 0}, "on_each_pair's_order": {"agree": 3, "disagree": 0}}, "PBE0-D3(BJ) against ωB97M-V": {"on_each_member's_sign": {"agree": 3, "disagree": 0}, "on_each_pair's_order": {"agree": 3, "disagree": 0}, "mean_difference": 0.0, "mean_absolute_difference_as_percent_of_the_mean_size": 0.8, "mean_absolute_difference_in_changes_between_members_as_percent_of_their_mean_size": 3.3}, "r²SCAN-D4 against ωB97M-V": {"on_each_member's_sign": {"agree": 3, "disagree": 0}, "on_each_pair's_order": {"agree": 3, "disagree": 0}, "mean_difference": 0.0967, "mean_absolute_difference_as_percent_of_the_mean_size": 11.8, "mean_absolute_difference_in_changes_between_members_as_percent_of_their_mean_size": 3.3}, "B2GP-PLYP-D3(BJ) against ωB97M-V": {"on_each_member's_sign": {"agree": 3, "disagree": 0}, "on_each_pair's_order": {"agree": 3, "disagree": 0}, "mean_difference": 0.0733, "mean_absolute_difference_as_percent_of_the_mean_size": 8.9, "mean_absolute_difference_in_changes_between_members_as_percent_of_their_mean_size": 3.3}, "CCSD(T) against ωB97M-V": {"on_each_member's_sign": {"agree": 3, "disagree": 0}, "on_each_pair's_order": {"agree": 3, "disagree": 0}, "mean_difference": 0.13, "mean_absolute_difference_as_percent_of_the_mean_size": 15.9, "mean_absolute_difference_in_changes_between_members_as_percent_of_their_mean_size": 3.3}}}]}